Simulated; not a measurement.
{"formula": "Cu(CH3ON)2(HCO2)2", "space_group": "P2_1/c", "property": "a calculation that gave no result", "of": {"calculation": "the peeling of one layer"}, "method": {"name": "the peeling of one layer, for the crystal as relaxed in r²SCAN+rVV10", "program": "The DFT code for the ground state"}, "notes": ["The remaining notes are on the crystal's structure and ground state.", "r²SCAN binds monovalent Cu in oxides too weakly against divalent Cu and the metal, by about 0.1 eV for each Cu atom in our test against measurement. So it makes Cu₂O unstable against CuO and Cu, though the real one is stable.", "Without a U, the gap in r²SCAN+rVV10 of a compound with moments on an open d shell can be several times too narrow.", "r²SCAN+rVV10 can choose the wrong magnetic order, or give one to a crystal that really has none."], "structure": {"cell": {"a": 7.595, "b": 7.839, "c": 7.84, "beta": 112.84}, "sites": [["N", "4e", 0.3695, 0.0905, 0.7575], ["H", "4e", 0.0945, 0.7237, 0.8204], ["H", "4e", 0.2645, 0.1342, 0.6393], ["H", "4e", 0.3369, 0.0357, 0.8599], ["H", "4e", 0.4243, 0.6846, 0.8245], ["Cu", "2a", 0, 0, 0], ["C", "4e", 0.0129, 0.2054, 0.293], ["C", "4e", 0.4493, 0.623, 0.7096], ["O", "4e", 0.076, 0.2305, 0.9531], ["O", "4e", 0.0705, 0.0642, 0.2589], ["O", "4e", 0.3141, 0.5883, 0.5622]], "relaxed_in": "r²SCAN+rVV10", "starting_structure": "a measured one from the Crystallography Open Database"}, "ground_state": {"method": "r²SCAN+rVV10", "program": "dft", "energy_above_hull_meV_per_atom": 155, "magnetic_order": "antiferromagnetic"}, "notes_on_the_results": {"notes": ["The crystal's layers are hooked into each other, so they can't be taken apart."]}}